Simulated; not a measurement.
{"formula": "SrAuScS3", "space_group": "P2_1/m", "property": "orbital make-up of the electronic states", "method": {"name": "r²SCAN, with Löwdin's projections of the states", "program": "our DFT code", "known_error": "In our tests on 61 crystals, our DFT code and VASP agreed within 0.05 eV on a centre and 1 point on a share nine times in ten, but another choice of orbitals often changes a share by 10 to 60% of itself, and typically moves a centre by 0.1 eV, or by 0.3 for an early metal's d and 0.7 for a metal's p."}, "notes": ["Our DFT code projects the states on free atoms' orbitals, made orthogonal by Löwdin's method, and our own script averages over energy, so counts and shares are approximate.", "A shell's centre is the mean energy of the middle 80% of its filled states, over all its element's atoms, and its marks are the means around their 10% and 90% points. Its count includes its share of the bonds, so a formally empty shell has one too.", "Energies are from the Fermi level, and states are counted down to −12 eV, or −17 for Sc 3d and S 3p. A shell may have gaps between its marks, so its centre is a mean and needn't be a level. Weight in a distant band can pull a mark far out, and the centre too.", "Densities of states are of both spins, and are converged to about 5%, except beside narrow peaks and in dips. Those at the Fermi level are averaged over about 0.1 eV, so beside a steep edge they take in its tail.", "The rest of the states lies in shells that aren't named, such as most elements' outer s, or in no orbital, as between the atoms. Most metals' empty p shells aren't projected on, so their neighbours' counts and shares take in part of that weight.", "The empty d shell of Sr is projected on for the shares, and not for the counts.", "The d shells of Sr and Sc are wide enough to take in part of the neighbours' states, so their weight in the filled states and at the Fermi level can be too high.", "These states are calculated without spin–orbit coupling, which would split Au 5d.", "The remaining notes are on the crystal's structure and ground state.", "The ground state's two gaps alone don't show whether spin–orbit coupling has inverted the bands."], "caution": "The crystal's structure or ground state is in some doubt; see the notes after the results.", "structure": {"cell": {"a": 7.937, "b": 3.82, "c": 9.042, "beta": 106.28}, "sites": [["Sr", "2e", 0.2051, 0.25, 0.2212], ["Au", "2e", 0.1205, 0.25, 0.536], ["Sc", "2e", 0.6764, 0.25, 0.1602], ["S", "2e", 0.1056, 0.25, 0.8586], ["S", "2e", 0.5562, 0.25, 0.8631], ["S", "2e", 0.6839, 0.25, 0.4508]], "relaxed_in": "r²SCAN", "starting_structure": "a calculated one from the Open Quantum Materials Database"}, "values": {"filled_shells": {"Au 5d": {"electrons_per_atom": 9.5, "centre_eV": -5.05, "lower_mark_eV": -6.8, "upper_mark_eV": -3.0}, "Sc 3d": {"electrons_per_atom": 1.6, "centre_eV": null, "lower_mark_eV": null, "upper_mark_eV": -2.4}, "S 3p": {"electrons_per_atom": 5.0, "centre_eV": -3.58, "lower_mark_eV": -5.6, "upper_mark_eV": -2.0}}, "states_at_the_fermi_level_per_eV_per_atom": 0.021, "mean_states_per_eV_per_atom_in_ranges_from_the_fermi_level": {"−1.5 to 0 eV": 0.064, "−0.3 to 0 eV": 0.024, "0 to 0.3 eV": 0.13, "0 to 1.5 eV": 0.28}, "shares_at_the_fermi_level_percent": {"S 3p": 45, "Au 5d": 25, "Sc 3d": 7, "Sr 4d": 6, "the rest": 17}, "states_at_the_fermi_level_per_eV_per_atom_of_its_element": {"Sr 4d": 0.007, "Au 5d": 0.032, "Sc 3d": 0.009, "S 3p": 0.019}}, "ground_state": {"method": "r²SCAN", "program": "our DFT code", "energy_above_hull_meV_per_atom": 95, "magnetic_order": "none"}, "notes_on_the_results": {"notes": ["Part of Sc 3d lies far down, among the s bands, which pull its lower mark down to −10.3 eV, and can pull its centre too, which comes out at −4.06 eV, so neither is given as a value.", "Within 1.5 eV of the Fermi level the density of states, per eV and atom and averaged over about 0.1 eV, is highest (0.90) at +1.40 eV. Within 1.5 eV of the Fermi level it is lowest (0.012) at −0.05 eV.", "The remaining notes are on the crystal's structure and ground state.", "The crystal's relaxation moved far from the starting structure.", "The ground state's bands, in r²SCAN, touch or overlap only slightly, and that functional can close a real gap."]}, "run_times": {"this_property": ["Our DFT code, r²SCAN single point with density of states, 2 runs (12 atoms, 180 k-points, 1,224-point k-mesh for the density of states): 35 to 42 s each on 16 vCPUs (AMD EPYC).", "Of these, the runs added for the analysis of the shells (methods run: r²SCAN) used 9.3 vCPU-minutes.", "Of these, the runs added for the analysis of the Fermi level (methods run: r²SCAN) used 11 vCPU-minutes.", "A calculation may also rest on runs that weren't added for it."]}}